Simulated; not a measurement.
{"material": "Pd₃B on H-terminated diamond(110)", "family": "contacts to diamond", "design": {"semiconductor": "diamond", "face": "(110)", "contact": "Pd3B", "termination": "H"}, "name": "Pd₃B on H-terminated diamond(110)", "semiconductor": "diamond", "semiconductor_face": "(110)", "contact": "Pd3B", "contact_structure": "relaxed from COD 1511295", "contact_space_group": "Pnma", "spin": "none, so any magnetic order is left out", "terminating_element": "H", "segregated_element": null, "method": "Periodic cells of alternating semiconductor and contact, each with two interfaces and its own orientation of the contact, which takes the strain. The learned potential PET-MAD chose each cell's endings and arrangement. Our DFT code then relaxed all but the semiconductor's middle in r²SCAN (PAW, 480 eV). A barrier joins r²SCAN's Fermi level to the bulk's HSE06 band edges through the electrostatic potential in that middle, with spin–orbit coupling in the valence edge. It and the interface energy are means of the cell's two interfaces. The interface energy is against the bulk semiconductor and the strained contact, whose strain energy is the learned potential's, at the chemical potentials given, which are in the middle of any range that is left free, and against the pure element for any added atoms. That with no reservoir has each cell at the potentials that favour it least, of those that the two crystals allow. A relaxation has settled once its forces are under 0.12 eV/Å and the next step promises under 0.03 eV, or once they are under 0.35 eV/Å and two steps have gained under 0.03 eV.", "check_against_measurements": {"summary": "This method failed its comparison with measurements on such contacts. Against published hole barriers of 38 contacts on bare or terminated diamond, it was 0.62 eV off (root mean square), and 0.31 eV too high on average. The difference between two contacts or terminations was 0.66 eV off, which ties with the 0.67 eV of predicting none. Compounds and interface energies are unchecked. That comparison came before terminated faces were made to keep their order, and a rerun of most of those cases was no better. The calculated gap is 5.30 eV, against a measured 5.47 (as quoted by Baumann and Nemanich, Journal of Applied Physics 83, 2072, 1998). So these values are this method's, and aren't known to be a real contact's.", "properties": {}}, "notes": ["every interface is clean and at 0 K; the search lets the outer 3 to 4 Å of each crystal mix, which for a reactive metal can take up most or all of the contact, as that may be only 11 Å thick", "the search is short and can miss the lowest arrangement, and the barriers have no image lowering or band bending", "the k-mesh is shifted to leave out the zone's centre, so states at a band's very edge aren't sampled; a negative barrier means that the Fermi level lies in the band, and its size is rough", "VASP supplied the band edges' small steps from the k-mesh to the true extrema, and the spin–orbit shift", "each face has one terminating atom for each of its outer atoms, and the search favoured arrangements that keep that layer on it under the contact"], "caution": "Some of these results are doubtful; see the notes after them.", "electron_barrier_eV": 4.87, "hole_barrier_eV": 0.43, "hse06_band_gap_eV": 5.3, "interface_energy_J_per_m2": 0.53, "interface_energy_with_no_reservoir_J_per_m2": 0.53, "values_are": "means over the cells", "cells_without_a_result": 0, "barrier_standard_error_eV": 0.1, "barrier_standard_error_is": "from the 0.14 eV by which such a contact's cells usually scatter", "chemical_potentials_against_the_elements_eV": {"C": 0.0, "Pd": -0.18, "B": -0.55}, "cells": [{"contact_face": "(010)", "contact_strains_percent": [3.7, -2.6], "area_angstrom2": 53.8, "formula": "C180H24B16Pd48", "electron_barrier_eV": 4.84, "hole_barrier_eV": 0.46, "interface_energy_J_per_m2": 0.52, "k_mesh": [6, 4, 1], "largest_force_eV_per_angstrom": 0.2, "relaxation_settled": true, "thickest_mixed_layer_angstrom": 0.0, "contact_atoms": 64, "contact_atoms_over_3.6_angstrom_from_the_semiconductors": 56, "structure_from_the_learned_potential": {"lattice_angstrom": [[5.035, 0.0, 0.0], [0.0, 10.682, 0.0], [-0.414, -4.341, 37.68]], "species": ["Pd", "Pd", "Pd", "Pd", "B", "B", "B", "B", "Pd", "Pd", "Pd", "Pd", "Pd", "Pd", "Pd", "Pd", "H", "H", "H", "H", "H", "H", "H", "H", "H", "H", "H", "H", "C", "C", "C", "C", "C", "C", "C", "C", "C", "C", "C", "C", "C", "C", "C", "C", "C", "C", "C", "C", "C", "C", "C", "C", "C", "C", "C", "C", "C", "C", "C", "C", "C", "C", "C", "C", "C", "C", "C", "C", "C", "C", "C", "C", "C", "C", "C", "C", "C", "C", "C", "C", "C", "C", "C", "C", "C", "C", "C", "C", "C", "C", "C", "C", "C", "C", "C", "C", "C", "C", "C", "C", "C", "C", "C", "C", "C", "C", "C", "C", "C", "C", "C", "C", "C", "C", "C", "C", "C", "C", "C", "C", "C", "C", "C", "C", "C", "C", "C", "C", "C", "C", "C", "C", "C", "C", "C", "C", "C", "C", "C", "C", "C", "C", "C", "C", "C", "C", "C", "C", "C", "C", "C", "C", "C", "C", "C", "C", "C", "C", "C", "C", "C", "C", "C", "C", "C", "C", "C", "C", "C", "C", "C", "C", "C", "C", "C", "C", "C", "C", "C", "C", "C", "C", "C", "C", "C", "C", "C", "C", "C", "C", "C", "C", "C", "C", "C", "C", "C", "C", "C", "C", "C", "C", "C", "C", "C", "C", "C", "C", "H", "H", "H", "H", "H", "H", "H", "H", "H", "H", "H", "H", "Pd", "Pd", "Pd", "Pd", "Pd", "Pd", "Pd", "Pd", "B", "B", "B", "B", "Pd", "Pd", "Pd", "Pd", "Pd", "Pd", "Pd", "Pd", "Pd", "Pd", "Pd", "Pd", "B", "B", "B", "B", "Pd", "Pd", "Pd", "Pd", "Pd", "Pd", "Pd", "Pd", "Pd", "Pd", "Pd", "Pd", "B", "B", "B", "B", "Pd", "Pd", "Pd", "Pd"], "cartesian_positions_angstrom": [[0.271, 0.448, -13.95], [4.548, 8.454, -13.946], [4.549, 3.119, -13.936], [0.268, 5.785, -13.932], [0.856, 9.55, -12.617], [3.961, 1.54, -12.611], [3.948, 6.878, -12.61], [0.864, 4.214, -12.601], [2.848, 10.379, -12.443], [1.957, 7.708, -12.435], [1.976, 2.366, -12.428], [2.85, 5.036, -12.424], [0.263, 0.405, -11.289], [4.526, 8.433, -11.284], [4.568, 3.079, -11.274], [0.261, 5.766, -11.264], [3.778, 8.587, -9.082], [2.524, 6.55, -9.08], [2.521, 10.12, -9.08], [0.01, 2.986, -9.084], [-0.002, 10.108, -9.072], [1.267, 5.03, -9.078], [1.26, 8.578, -9.079], [0.005, 6.538, -9.076], [1.255, 1.473, -9.068], [3.773, 5.026, -9.074], [3.771, 1.466, -9.076], [2.521, 2.992, -9.079], [2.518, 7.135, -8.155], [2.515, 0.022, -8.154], [1.264, 4.433, -8.154], [-0.005, 0.025, -8.144], [3.777, 7.986, -8.15], [1.26, 7.992, -8.153], [1.255, 0.875, -8.147], [5.038, 3.587, -8.148], [2.521, 3.578, -8.153], [3.773, 0.878, -8.15], [0.002, 7.139, -8.146], [3.777, 4.435, -8.151], [2.516, 9.792, -6.925], [3.772, 8.905, -6.925], [1.258, 8.906, -6.924], [5.036, 2.669, -6.923], [-0.003, 9.786, -6.922], [1.262, 5.345, -6.925], [0.003, 6.228, -6.919], [2.52, 6.229, -6.92], [1.261, 1.787, -6.918], [2.52, 2.669, -6.922], [3.779, 5.346, -6.921], [3.778, 1.784, -6.918], [1.258, 8.015, -5.665], [2.514, 3.56, -5.662], [2.518, 10.68, -5.662], [3.778, 8.012, -5.663], [-0.003, 3.562, -5.663], [5.036, 7.121, -5.661], [3.772, 4.453, -5.663], [2.517, 7.124, -5.663], [1.256, 4.453, -5.665], [1.258, 0.889, -5.662], [0.001, 10.678, -5.662], [3.778, 0.889, -5.661], [2.517, 2.67, -4.405], [3.779, 8.902, -4.406], [2.521, 9.791, -4.405], [-0.003, 6.23, -4.406], [0.0, 2.671, -4.407], [2.514, 6.232, -4.407], [1.262, 8.902, -4.405], [1.258, 1.78, -4.406], [3.773, 5.342, -4.404], [1.256, 5.341, -4.406], [3.777, 1.781, -4.404], [0.002, 9.791, -4.405], [0.0, 7.121, -3.147], [3.777, 4.451, -3.147], [0.0, 0.0, -3.147], [3.777, 8.011, -3.147], [0.0, 3.561, -3.147], [3.777, 0.89, -3.147], [2.518, 7.121, -3.147], [1.259, 4.451, -3.147], [2.518, 0.0, -3.147], [1.259, 8.011, -3.147], [2.518, 3.561, -3.147], [1.259, 0.89, -3.147], [1.259, 8.902, -1.888], [0.0, 6.231, -1.888], [1.259, 1.78, -1.888], [0.0, 9.792, -1.888], [1.259, 5.341, -1.888], [0.0, 2.67, -1.888], [3.777, 8.902, -1.888], [2.518, 6.231, -1.888], [3.777, 1.78, -1.888], [2.518, 9.792, -1.888], [3.777, 5.341, -1.888], [2.518, 2.67, -1.888], [2.518, 0.0, -0.629], [1.259, 8.011, -0.629], [2.518, 3.561, -0.629], [1.259, 0.89, -0.629], [2.518, 7.121, -0.629], [1.259, 4.451, -0.629], [0.0, 0.0, -0.629], [3.777, 8.011, -0.629], [0.0, 3.561, -0.629], [3.777, 0.89, -0.629], [0.0, 7.121, -0.629], [3.777, 4.451, -0.629], [3.777, 1.78, 0.629], [2.518, 9.792, 0.629], [3.777, 5.341, 0.629], [2.518, 2.67, 0.629], [3.777, 8.902, 0.629], [2.518, 6.231, 0.629], [1.259, 1.78, 0.629], [0.0, 9.792, 0.629], [1.259, 5.341, 0.629], [0.0, 2.67, 0.629], [1.259, 8.902, 0.629], [0.0, 6.231, 0.629], [0.0, 3.561, 1.888], [3.777, 0.89, 1.888], [0.0, 7.121, 1.888], [3.777, 4.451, 1.888], [0.0, 0.0, 1.888], [3.777, 8.011, 1.888], [2.518, 3.561, 1.888], [1.259, 0.89, 1.888], [2.518, 7.121, 1.888], [1.259, 4.451, 1.888], [2.518, 0.0, 1.888], [1.259, 8.011, 1.888], [1.259, 5.341, 3.147], [0.0, 2.67, 3.147], [1.259, 8.902, 3.147], [0.0, 6.231, 3.147], [1.259, 1.78, 3.147], [0.0, 9.792, 3.147], [3.777, 5.341, 3.147], [2.518, 2.67, 3.147], [3.777, 8.902, 3.147], [2.518, 6.231, 3.147], [3.777, 1.78, 3.147], [2.518, 9.792, 3.147], [3.78, 4.452, 4.402], [5.033, 7.12, 4.404], [1.259, 0.889, 4.407], [1.262, 4.453, 4.405], [2.52, 3.563, 4.406], [2.516, 7.118, 4.406], [2.518, -0.0, 4.403], [5.039, 3.563, 4.407], [-0.002, 0.001, 4.403], [3.773, 8.013, 4.408], [1.258, 8.01, 4.408], [3.776, 0.89, 4.406], [2.523, 6.231, 5.664], [3.782, 5.338, 5.663], [0.005, 6.232, 5.664], [2.516, 2.673, 5.664], [1.264, 5.34, 5.662], [3.778, 8.904, 5.666], [2.519, 9.798, 5.666], [1.261, 8.905, 5.662], [1.256, 1.782, 5.663], [-0.001, 2.675, 5.666], [0.002, 9.795, 5.661], [3.776, 1.782, 5.662], [2.515, 0.006, 6.924], [2.524, 7.122, 6.921], [3.776, 0.898, 6.925], [1.258, 0.9, 6.923], [0.0, 0.004, 6.919], [3.782, 8.018, 6.927], [2.518, 3.563, 6.923], [1.265, 8.017, 6.922], [3.779, 4.454, 6.924], [5.04, 7.122, 6.922], [0.003, 3.565, 6.924], [1.261, 4.458, 6.925], [2.522, 2.667, 8.182], [2.518, 9.796, 8.183], [1.259, 8.914, 8.181], [1.262, 1.79, 8.184], [0.0, 9.797, 8.183], [0.007, 2.673, 8.184], [3.784, 1.793, 8.184], [3.776, 8.913, 8.186], [2.522, 6.235, 8.186], [3.778, 5.347, 8.182], [1.263, 5.352, 8.186], [0.001, 6.232, 8.185], [1.258, 8.001, 9.407], [2.519, 7.153, 9.408], [2.526, 3.584, 9.405], [3.779, 8.003, 9.416], [1.268, 4.432, 9.406], [0.001, 0.023, 9.415], [2.521, 0.029, 9.41], [3.787, 4.437, 9.413], [0.011, 3.58, 9.418], [1.259, 0.875, 9.409], [3.78, 0.88, 9.412], [0.001, 7.144, 9.413], [2.529, 6.548, 10.331], [3.779, 8.599, 10.335], [1.26, 8.601, 10.328], [0.013, 2.991, 10.34], [0.005, 10.11, 10.336], [2.523, 2.971, 10.329], [3.785, 5.024, 10.338], [1.259, 1.477, 10.33], [1.262, 5.035, 10.342], [0.0, 6.556, 10.335], [3.778, 1.474, 10.334], [2.518, 10.117, 10.343], [2.352, 2.237, 12.516], [1.575, 4.906, 12.529], [1.625, 10.233, 12.535], [2.367, 7.558, 12.539], [4.051, 5.608, 13.681], [-0.086, 8.282, 13.682], [-0.092, 2.937, 13.69], [4.066, 0.272, 13.693], [2.953, 3.766, 13.858], [2.956, 9.106, 13.868], [1.016, 1.096, 13.871], [1.015, 6.44, 13.871], [2.373, 2.186, 15.186], [1.611, 4.854, 15.191], [1.609, 10.2, 15.199], [2.371, 7.53, 15.201], [4.134, 9.47, 16.174], [4.134, 4.128, 16.174], [4.886, 1.461, 16.177], [4.886, 6.798, 16.169], [1.508, 8.728, 17.605], [1.511, 3.386, 17.602], [2.481, 0.718, 17.603], [2.479, 6.056, 17.603], [3.537, 2.59, 17.537], [3.534, 7.93, 17.529], [0.454, 10.602, 17.532], [0.453, 5.26, 17.528], [4.128, 9.462, 18.901], [4.13, 4.121, 18.902], [4.897, 1.45, 18.903], [4.895, 6.791, 18.897], [1.61, 10.2, 20.034], [1.61, 4.859, 20.033], [2.38, 2.189, 20.036], [2.377, 7.529, 20.033], [4.028, 0.249, 21.334], [4.028, 5.589, 21.328], [-0.036, 2.916, 21.333], [-0.038, 8.261, 21.329], [1.02, 1.046, 21.407], [1.018, 6.389, 21.406], [2.97, 9.059, 21.405], [2.971, 3.716, 21.41], [1.619, 10.186, 22.762], [1.62, 4.845, 22.758], [2.37, 2.173, 22.764], [2.373, 7.518, 22.758]]}, "structure_relaxed_in_r2scan": {"lattice_angstrom": [[5.035, 0.0, 0.0], [0.0, 10.682, 0.0], [-0.424, -4.354, 37.662]], "species": ["Pd", "Pd", "Pd", "Pd", "B", "B", "B", "B", "Pd", "Pd", "Pd", "Pd", "Pd", "Pd", "Pd", "Pd", "H", "H", "H", "H", "H", "H", "H", "H", "H", "H", "H", "H", "C", "C", "C", "C", "C", "C", "C", "C", "C", "C", "C", "C", "C", "C", "C", "C", "C", "C", "C", "C", "C", "C", "C", "C", "C", "C", "C", "C", "C", "C", "C", "C", "C", "C", "C", "C", "C", "C", "C", "C", "C", "C", "C", "C", "C", "C", "C", "C", "C", "C", "C", "C", "C", "C", "C", "C", "C", "C", "C", "C", "C", "C", "C", "C", "C", "C", "C", "C", "C", "C", "C", "C", "C", "C", "C", "C", "C", "C", "C", "C", "C", "C", "C", "C", "C", "C", "C", "C", "C", "C", "C", "C", "C", "C", "C", "C", "C", "C", "C", "C", "C", "C", "C", "C", "C", "C", "C", "C", "C", "C", "C", "C", "C", "C", "C", "C", "C", "C", "C", "C", "C", "C", "C", "C", "C", "C", "C", "C", "C", "C", "C", "C", "C", "C", "C", "C", "C", "C", "C", "C", "C", "C", "C", "C", "C", "C", "C", "C", "C", "C", "C", "C", "C", "C", "C", "C", "C", "C", "C", "C", "C", "C", "C", "C", "C", "C", "C", "C", "C", "C", "C", "C", "C", "C", "C", "C", "C", "C", "C", "C", "H", "H", "H", "H", "H", "H", "H", "H", "H", "H", "H", "H", "Pd", "Pd", "Pd", "Pd", "Pd", "Pd", "Pd", "Pd", "B", "B", "B", "B", "Pd", "Pd", "Pd", "Pd", "Pd", "Pd", "Pd", "Pd", "Pd", "Pd", "Pd", "Pd", "B", "B", "B", "B", "Pd", "Pd", "Pd", "Pd", "Pd", "Pd", "Pd", "Pd", "Pd", "Pd", "Pd", "Pd", "B", "B", "B", "B", "Pd", "Pd", "Pd", "Pd"], "cartesian_positions_angstrom": [[0.278, 0.45, -13.933], [4.546, 8.459, -13.927], [4.55, 3.122, -13.921], [0.275, 5.79, -13.915], [0.875, 9.545, -12.606], [3.948, 1.534, -12.604], [3.946, 6.878, -12.59], [0.876, 4.209, -12.587], [2.864, 10.366, -12.492], [1.954, 7.694, -12.486], [1.959, 2.356, -12.484], [2.867, 5.025, -12.479], [0.275, 0.407, -11.282], [4.543, 8.431, -11.272], [4.55, 3.07, -11.265], [0.274, 5.752, -11.254], [3.772, 8.582, -9.091], [2.514, 6.551, -9.089], [2.52, 10.115, -9.087], [0.003, 2.987, -9.084], [-0.004, 10.109, -9.084], [1.263, 5.02, -9.088], [1.263, 8.571, -9.089], [-0.002, 6.548, -9.084], [1.269, 1.459, -9.08], [3.78, 5.024, -9.083], [3.773, 1.454, -9.081], [2.512, 2.999, -9.087], [2.516, 7.136, -8.165], [2.52, 0.015, -8.161], [1.259, 4.432, -8.158], [-0.0, 0.022, -8.153], [3.775, 7.987, -8.158], [1.261, 7.991, -8.159], [1.264, 0.869, -8.155], [5.034, 3.587, -8.15], [2.517, 3.58, -8.158], [3.775, 0.869, -8.154], [0.002, 7.142, -8.152], [3.774, 4.436, -8.158], [2.518, 9.788, -6.927], [3.777, 8.903, -6.93], [1.26, 8.901, -6.928], [5.035, 2.669, -6.926], [0.001, 9.788, -6.927], [1.258, 5.343, -6.926], [-0.001, 6.228, -6.926], [2.516, 6.228, -6.929], [1.259, 1.782, -6.926], [2.518, 2.668, -6.928], [3.775, 5.342, -6.926], [3.777, 1.782, -6.926], [1.259, 8.012, -5.667], [2.519, 3.559, -5.666], [2.518, 10.679, -5.664], [3.775, 8.011, -5.665], [0.001, 3.561, -5.662], [5.036, 7.121, -5.664], [3.778, 4.452, -5.664], [2.516, 7.118, -5.665], [1.26, 4.452, -5.663], [1.258, 0.89, -5.664], [-0.001, 10.679, -5.665], [3.777, 0.891, -5.663], [2.518, 2.67, -4.406], [3.775, 8.901, -4.406], [2.518, 9.791, -4.406], [0.001, 6.233, -4.407], [0.0, 2.669, -4.406], [2.517, 6.231, -4.405], [1.258, 8.9, -4.408], [1.259, 1.779, -4.405], [3.777, 5.342, -4.405], [1.259, 5.342, -4.405], [3.777, 1.78, -4.405], [-0.001, 9.791, -4.406], [0.0, 7.121, -3.147], [3.777, 4.451, -3.147], [0.0, 0.0, -3.147], [3.777, 8.011, -3.147], [0.0, 3.561, -3.147], [3.777, 0.89, -3.147], [2.518, 7.121, -3.147], [1.259, 4.451, -3.147], [2.518, 0.0, -3.147], [1.259, 8.011, -3.147], [2.518, 3.561, -3.147], [1.259, 0.89, -3.147], [1.259, 8.902, -1.888], [0.0, 6.231, -1.888], [1.259, 1.78, -1.888], [0.0, 9.792, -1.888], [1.259, 5.341, -1.888], [0.0, 2.67, -1.888], [3.777, 8.902, -1.888], [2.518, 6.231, -1.888], [3.777, 1.78, -1.888], [2.518, 9.792, -1.888], [3.777, 5.341, -1.888], [2.518, 2.67, -1.888], [2.518, 0.0, -0.629], [1.259, 8.011, -0.629], [2.518, 3.561, -0.629], [1.259, 0.89, -0.629], [2.518, 7.121, -0.629], [1.259, 4.451, -0.629], [0.0, 0.0, -0.629], [3.777, 8.011, -0.629], [0.0, 3.561, -0.629], [3.777, 0.89, -0.629], [0.0, 7.121, -0.629], [3.777, 4.451, -0.629], [3.777, 1.78, 0.629], [2.518, 9.792, 0.629], [3.777, 5.341, 0.629], [2.518, 2.67, 0.629], [3.777, 8.902, 0.629], [2.518, 6.231, 0.629], [1.259, 1.78, 0.629], [0.0, 9.792, 0.629], [1.259, 5.341, 0.629], [0.0, 2.67, 0.629], [1.259, 8.902, 0.629], [0.0, 6.231, 0.629], [0.0, 3.561, 1.888], [3.777, 0.89, 1.888], [0.0, 7.121, 1.888], [3.777, 4.451, 1.888], [0.0, 0.0, 1.888], [3.777, 8.011, 1.888], [2.518, 3.561, 1.888], [1.259, 0.89, 1.888], [2.518, 7.121, 1.888], [1.259, 4.451, 1.888], [2.518, 0.0, 1.888], [1.259, 8.011, 1.888], [1.259, 5.341, 3.147], [0.0, 2.67, 3.147], [1.259, 8.902, 3.147], [0.0, 6.231, 3.147], [1.259, 1.78, 3.147], [0.0, 9.792, 3.147], [3.777, 5.341, 3.147], [2.518, 2.67, 3.147], [3.777, 8.902, 3.147], [2.518, 6.231, 3.147], [3.777, 1.78, 3.147], [2.518, 9.792, 3.147], [3.776, 4.452, 4.406], [5.037, 7.123, 4.405], [1.26, 0.89, 4.406], [1.258, 4.451, 4.405], [2.518, 3.56, 4.405], [2.519, 7.121, 4.406], [2.519, -0.0, 4.405], [5.034, 3.561, 4.406], [0.0, -0.0, 4.405], [3.778, 8.011, 4.405], [1.26, 8.012, 4.406], [3.777, 0.891, 4.404], [2.516, 6.231, 5.666], [3.776, 5.341, 5.665], [-0.001, 6.231, 5.663], [2.519, 2.673, 5.667], [1.257, 5.34, 5.664], [3.777, 8.901, 5.664], [2.519, 9.793, 5.664], [1.258, 8.904, 5.664], [1.261, 1.78, 5.664], [0.002, 2.672, 5.665], [-0.001, 9.794, 5.664], [3.777, 1.778, 5.666], [2.518, -0.002, 6.923], [2.518, 7.121, 6.925], [3.778, 0.888, 6.925], [1.261, 0.891, 6.92], [0.002, -0.001, 6.924], [3.776, 8.011, 6.923], [2.519, 3.561, 6.926], [1.258, 8.011, 6.92], [3.777, 4.451, 6.923], [5.035, 7.12, 6.922], [-0.0, 3.56, 6.926], [1.259, 4.451, 6.922], [2.518, 2.668, 8.188], [2.519, 9.788, 8.186], [1.259, 8.902, 8.185], [1.257, 1.781, 8.185], [0.001, 9.788, 8.187], [-0.002, 2.666, 8.186], [3.775, 1.78, 8.186], [3.778, 8.903, 8.183], [2.518, 6.226, 8.186], [3.778, 5.341, 8.185], [1.256, 5.342, 8.188], [-0.002, 6.229, 8.186], [1.257, 7.988, 9.412], [2.519, 7.143, 9.411], [2.518, 3.584, 9.412], [3.779, 7.991, 9.414], [1.255, 4.426, 9.412], [0.002, 0.02, 9.417], [2.519, 0.021, 9.412], [3.776, 4.433, 9.418], [-0.004, 3.578, 9.417], [1.262, 0.873, 9.414], [3.778, 0.87, 9.418], [-0.001, 7.141, 9.414], [2.524, 6.545, 10.337], [3.784, 8.579, 10.338], [1.252, 8.577, 10.339], [-0.002, 2.999, 10.345], [-0.002, 10.114, 10.343], [2.521, 2.997, 10.348], [3.774, 5.023, 10.34], [1.26, 1.467, 10.338], [1.257, 5.029, 10.342], [-0.009, 6.553, 10.335], [3.778, 1.452, 10.347], [2.528, 10.109, 10.342], [2.354, 2.228, 12.5], [1.589, 4.903, 12.514], [1.611, 10.227, 12.513], [2.371, 7.562, 12.524], [4.042, 5.619, 13.73], [-0.077, 8.292, 13.732], [-0.084, 2.95, 13.725], [4.049, 0.281, 13.726], [2.962, 3.767, 13.832], [2.967, 9.109, 13.846], [1.001, 1.097, 13.837], [0.999, 6.44, 13.846], [2.366, 2.184, 15.159], [1.604, 4.854, 15.167], [1.601, 10.197, 15.168], [2.366, 7.526, 15.176], [4.117, 9.47, 16.191], [4.119, 4.127, 16.191], [4.887, 1.459, 16.189], [4.887, 6.797, 16.19], [1.498, 8.703, 17.575], [1.502, 3.36, 17.571], [2.473, 0.692, 17.571], [2.472, 6.031, 17.575], [3.533, 2.571, 17.538], [3.53, 7.913, 17.536], [0.44, 10.584, 17.535], [0.441, 5.241, 17.536], [4.121, 9.461, 18.904], [4.123, 4.119, 18.904], [4.888, 1.448, 18.904], [4.887, 6.79, 18.903], [1.605, 10.184, 20.002], [1.604, 4.842, 20.0], [2.371, 2.173, 20.001], [2.37, 7.513, 20.0], [4.02, 0.261, 21.335], [4.018, 5.6, 21.329], [-0.043, 2.929, 21.334], [-0.044, 8.273, 21.33], [1.017, 1.049, 21.369], [1.015, 6.39, 21.368], [2.96, 9.062, 21.366], [2.96, 3.719, 21.37], [1.604, 10.175, 22.716], [1.603, 4.833, 22.713], [2.371, 2.162, 22.716], [2.374, 7.506, 22.713]]}}, {"contact_face": "(101)", "contact_strains_percent": [-1.0, -2.8], "area_angstrom2": 53.8, "formula": "C156H24B16Pd48", "electron_barrier_eV": 4.9, "hole_barrier_eV": 0.39, "interface_energy_J_per_m2": 0.54, "rough_electron_barriers_at_the_semiconductors_upper_and_lower_faces_from_the_field_in_its_middle_eV": [4.84, 4.97], "k_mesh": [4, 4, 1], "largest_force_eV_per_angstrom": 0.268, "relaxation_settled": true, "thickest_mixed_layer_angstrom": 0.0, "contact_atoms": 64, "contact_atoms_over_3.6_angstrom_from_the_semiconductors": 56, "structure_from_the_learned_potential": {"lattice_angstrom": [[0.0, 7.121, 0.0], [-7.553, 0.0, 0.0], [1.209, 0.189, 35.062]], "species": ["Pd", "Pd", "Pd", "Pd", "B", "B", "Pd", "Pd", "Pd", "Pd", "B", "B", "Pd", "Pd", "Pd", "Pd", "H", "H", "H", "H", "H", "H", "H", "H", "H", "H", "H", "H", "C", "C", "C", "C", "C", "C", "C", "C", "C", "C", "C", "C", "C", "C", "C", "C", "C", "C", "C", "C", "C", "C", "C", "C", "C", "C", "C", "C", "C", "C", "C", "C", "C", "C", "C", "C", "C", "C", "C", "C", "C", "C", "C", "C", "C", "C", "C", "C", "C", "C", "C", "C", "C", "C", "C", "C", "C", "C", "C", "C", "C", "C", "C", "C", "C", "C", "C", "C", "C", "C", "C", "C", "C", "C", "C", "C", "C", "C", "C", "C", "C", "C", "C", "C", "C", "C", "C", "C", "C", "C", "C", "C", "C", "C", "C", "C", "C", "C", "C", "C", "C", "C", "C", "C", "C", "C", "C", "C", "C", "C", "C", "C", "C", "C", "C", "C", "C", "C", "C", "C", "C", "C", "C", "C", "C", "C", "C", "C", "C", "C", "C", "C", "C", "C", "C", "C", "C", "C", "C", "C", "C", "C", "C", "C", "C", "C", "C", "C", "C", "C", "C", "C", "C", "C", "C", "C", "H", "H", "H", "H", "H", "H", "H", "H", "H", "H", "H", "H", "Pd", "Pd", "Pd", "Pd", "B", "Pd", "B", "Pd", "Pd", "Pd", "B", "B", "Pd", "Pd", "Pd", "Pd", "Pd", "Pd", "Pd", "Pd", "B", "B", "Pd", "Pd", "Pd", "Pd", "B", "B", "Pd", "Pd", "Pd", "Pd", "Pd", "Pd", "Pd", "Pd", "B", "B", "Pd", "Pd", "Pd", "Pd", "B", "B", "Pd", "Pd", "Pd", "Pd"], "cartesian_positions_angstrom": [[-1.012, 5.58, -12.899], [-7.238, 0.902, -12.716], [-2.409, 0.855, -12.652], [-4.845, 2.252, -12.498], [-4.858, 4.341, -11.959], [-4.908, 0.421, -11.446], [-6.186, 5.893, -11.275], [-3.426, 5.757, -11.271], [-7.416, 3.472, -11.273], [-2.484, 3.178, -11.207], [-0.983, 1.639, -11.223], [-1.397, 4.903, -11.021], [-1.081, 6.852, -10.243], [-6.372, 1.278, -10.139], [-4.93, 3.608, -10.047], [-3.601, 1.07, -10.032], [-5.041, 6.804, -7.818], [-7.546, 3.25, -7.81], [-6.294, 4.77, -7.82], [-5.037, 3.253, -7.814], [-6.288, 1.198, -7.818], [-7.553, 6.804, -7.82], [-3.78, 4.766, -7.812], [-2.518, 6.806, -7.819], [-2.522, 3.241, -7.811], [-3.785, 1.199, -7.816], [-1.263, 4.768, -7.809], [-1.259, 1.201, -7.814], [-7.555, 2.652, -6.894], [-6.295, 5.359, -6.896], [-5.04, 6.215, -6.896], [-1.261, 5.364, -6.892], [-2.516, 2.652, -6.889], [-3.782, 5.359, -6.89], [-2.523, 6.211, -6.896], [-7.553, 6.212, -6.894], [-5.037, 2.647, -6.887], [-1.259, 1.796, -6.894], [-3.775, 1.803, -6.886], [-6.296, 1.8, -6.888], [-3.779, 4.446, -5.662], [-6.296, 4.449, -5.665], [-7.557, 0.003, -5.664], [-5.034, 0.005, -5.665], [-3.775, 0.886, -5.663], [-2.518, 0.002, -5.667], [-6.296, 0.883, -5.663], [-7.55, 3.563, -5.664], [-2.518, 3.569, -5.662], [-1.261, 0.887, -5.662], [-1.254, 4.445, -5.667], [-5.038, 3.566, -5.663], [-5.034, 6.234, -4.404], [-3.775, 5.341, -4.404], [-2.516, 6.233, -4.404], [-1.26, 1.781, -4.402], [-6.292, 5.341, -4.404], [-7.554, 6.231, -4.404], [-2.518, 2.672, -4.404], [-1.259, 5.338, -4.406], [-3.777, 1.78, -4.403], [-6.295, 1.78, -4.403], [-7.554, 2.671, -4.404], [-5.036, 2.671, -4.403], [0.0, 0.0, -3.147], [-1.259, 4.451, -3.147], [0.0, 3.561, -3.147], [-1.259, 0.89, -3.147], [-5.036, 0.0, -3.147], [-6.294, 4.451, -3.147], [-5.036, 3.561, -3.147], [-6.294, 0.89, -3.147], [-2.518, 0.0, -3.147], [-3.777, 4.451, -3.147], [-2.518, 3.561, -3.147], [-3.777, 0.89, -3.147], [-6.294, 1.78, -1.888], [0.0, 6.231, -1.888], [-6.294, 5.341, -1.888], [0.0, 2.67, -1.888], [-3.777, 1.78, -1.888], [-5.036, 6.231, -1.888], [-3.777, 5.341, -1.888], [-5.036, 2.67, -1.888], [-1.259, 1.78, -1.888], [-2.518, 6.231, -1.888], [-1.259, 5.341, -1.888], [-2.518, 2.67, -1.888], [-5.036, 3.561, -0.629], [-6.294, 0.89, -0.629], [-5.036, 0.0, -0.629], [-6.294, 4.451, -0.629], [-2.518, 3.561, -0.629], [-3.777, 0.89, -0.629], [-2.518, 0.0, -0.629], [-3.777, 4.451, -0.629], [0.0, 3.561, -0.629], [-1.259, 0.89, -0.629], [0.0, 0.0, -0.629], [-1.259, 4.451, -0.629], [-3.777, 5.341, 0.629], [-5.036, 2.67, 0.629], [-3.777, 1.78, 0.629], [-5.036, 6.231, 0.629], [-1.259, 5.341, 0.629], [-2.518, 2.67, 0.629], [-1.259, 1.78, 0.629], [-2.518, 6.231, 0.629], [-6.294, 5.341, 0.629], [-7.553, 2.67, 0.629], [-6.294, 1.78, 0.629], [-7.553, 6.231, 0.629], [-2.518, 0.0, 1.888], [-3.777, 4.451, 1.888], [-2.518, 3.561, 1.888], [-3.777, 0.89, 1.888], [0.0, 0.0, 1.888], [-1.259, 4.451, 1.888], [0.0, 3.561, 1.888], [-1.259, 0.89, 1.888], [-5.036, 0.0, 1.888], [-6.294, 4.451, 1.888], [-5.036, 3.561, 1.888], [-6.294, 0.89, 1.888], [-1.259, 1.78, 3.147], [-2.518, 6.231, 3.147], [-1.259, 5.341, 3.147], [-2.518, 2.67, 3.147], [-6.294, 1.78, 3.147], [-7.553, 6.231, 3.147], [-6.294, 5.341, 3.147], [-7.553, 2.67, 3.147], [-3.777, 1.78, 3.147], [-5.036, 6.231, 3.147], [-3.777, 5.341, 3.147], [-5.036, 2.67, 3.147], [-2.517, 3.562, 4.403], [-7.551, 3.559, 4.404], [-6.296, 0.891, 4.403], [-0.001, -0.002, 4.405], [-5.036, 3.558, 4.405], [-3.778, 4.45, 4.405], [-1.257, 4.452, 4.405], [-5.036, 0.0, 4.405], [-3.779, 0.892, 4.406], [-6.293, 4.452, 4.405], [-1.26, 0.889, 4.404], [-2.52, 7.122, 4.404], [-6.295, 1.784, 5.66], [-2.518, 2.672, 5.662], [-3.775, 5.34, 5.665], [-7.554, 6.232, 5.666], [-0.004, 2.671, 5.664], [-1.259, 5.341, 5.666], [-5.033, 6.23, 5.661], [-5.032, 2.671, 5.666], [-3.775, 1.778, 5.668], [-6.294, 5.344, 5.663], [-2.518, 6.232, 5.664], [-1.262, 1.778, 5.663], [-6.291, 0.888, 6.921], [-1.259, 4.441, 6.922], [-3.776, 0.88, 6.925], [-5.036, 0.0, 6.922], [-7.55, 3.565, 6.925], [-7.55, 0.007, 6.926], [-2.52, 3.561, 6.926], [-2.514, 0.003, 6.924], [-3.778, 4.443, 6.924], [-5.039, 3.564, 6.928], [-1.257, 0.886, 6.925], [-6.294, 4.45, 6.922], [-0.004, 2.65, 8.146], [-6.298, 1.803, 8.146], [-1.256, 5.357, 8.147], [-5.036, 2.645, 8.15], [-6.291, 5.36, 8.151], [-2.516, 2.651, 8.156], [-1.26, 1.798, 8.154], [-3.775, 1.798, 8.15], [-2.514, 6.209, 8.15], [-3.774, 5.362, 8.147], [-7.552, 6.207, 8.147], [-5.032, 6.211, 8.151], [-6.29, 1.205, 9.075], [-7.549, 3.247, 9.075], [-2.51, 6.801, 9.07], [-3.775, 1.205, 9.068], [-2.519, 3.247, 9.076], [-5.038, 3.246, 9.078], [-6.293, 4.77, 9.075], [-1.264, 1.206, 9.078], [-1.255, 4.77, 9.079], [-5.032, 6.796, 9.076], [-3.776, 4.769, 9.08], [-7.549, 6.794, 9.078], [-0.937, 3.582, 11.242], [-7.238, 0.989, 11.241], [-5.718, 3.281, 11.333], [-3.497, 4.879, 11.434], [-3.214, 6.827, 12.239], [-2.163, 1.461, 12.308], [-3.702, 2.963, 12.401], [-5.995, 5.808, 12.425], [-4.775, 1.095, 12.54], [-1.21, 5.989, 12.49], [-7.18, 4.132, 12.679], [-7.295, 0.245, 13.145], [-7.368, 2.317, 13.708], [-2.251, 3.724, 13.836], [-4.976, 3.693, 13.93], [-3.632, 6.116, 14.1], [-7.394, 4.897, 14.79], [-6.032, 0.217, 14.919], [-1.207, 0.272, 14.892], [-3.603, 1.633, 15.135], [-3.571, 3.723, 15.628], [-3.6, 6.899, 16.149], [-6.045, 2.678, 16.27], [-1.203, 2.708, 16.239], [-4.974, 5.207, 16.341], [-2.228, 5.229, 16.298], [-7.42, 1.02, 16.378], [-7.387, 4.218, 16.877], [-7.382, 6.288, 17.385], [-4.954, 0.566, 17.593], [-2.245, 0.568, 17.6], [-3.609, 3.053, 17.705], [-7.39, 1.716, 18.556], [-6.039, 4.201, 18.672], [-1.195, 4.204, 18.66], [-3.609, 5.603, 18.877], [-3.605, 0.556, 19.378], [-3.594, 3.749, 19.877], [-6.016, 6.679, 19.928], [-1.208, 6.666, 19.963], [-4.959, 2.087, 19.998], [-2.248, 2.071, 20.022], [-7.393, 4.991, 20.106], [-7.407, 1.049, 20.632], [-7.402, 3.142, 21.132], [-4.97, 4.537, 21.355], [-2.248, 4.513, 21.364], [-3.606, 7.001, 21.454]]}, "structure_relaxed_in_r2scan": {"lattice_angstrom": [[0.0, 7.121, 0.0], [-7.553, 0.0, 0.0], [1.224, 0.174, 35.014]], "species": ["Pd", "Pd", "Pd", "Pd", "B", "B", "Pd", "Pd", "Pd", "Pd", "B", "B", "Pd", "Pd", "Pd", "Pd", "H", "H", "H", "H", "H", "H", "H", "H", "H", "H", "H", "H", "C", "C", "C", "C", "C", "C", "C", "C", "C", "C", "C", "C", "C", "C", "C", "C", "C", "C", "C", "C", "C", "C", "C", "C", "C", "C", "C", "C", "C", "C", "C", "C", "C", "C", "C", "C", "C", "C", "C", "C", "C", "C", "C", "C", "C", "C", "C", "C", "C", "C", "C", "C", "C", "C", "C", "C", "C", "C", "C", "C", "C", "C", "C", "C", "C", "C", "C", "C", "C", "C", "C", "C", "C", "C", "C", "C", "C", "C", "C", "C", "C", "C", "C", "C", "C", "C", "C", "C", "C", "C", "C", "C", "C", "C", "C", "C", "C", "C", "C", "C", "C", "C", "C", "C", "C", "C", "C", "C", "C", "C", "C", "C", "C", "C", "C", "C", "C", "C", "C", "C", "C", "C", "C", "C", "C", "C", "C", "C", "C", "C", "C", "C", "C", "C", "C", "C", "C", "C", "C", "C", "C", "C", "C", "C", "C", "C", "C", "C", "C", "C", "C", "C", "C", "C", "C", "C", "H", "H", "H", "H", "H", "H", "H", "H", "H", "H", "H", "H", "Pd", "Pd", "Pd", "Pd", "B", "Pd", "B", "Pd", "Pd", "Pd", "B", "B", "Pd", "Pd", "Pd", "Pd", "Pd", "Pd", "Pd", "Pd", "B", "B", "Pd", "Pd", "Pd", "Pd", "B", "B", "Pd", "Pd", "Pd", "Pd", "Pd", "Pd", "Pd", "Pd", "B", "B", "Pd", "Pd", "Pd", "Pd", "B", "B", "Pd", "Pd", "Pd", "Pd"], "cartesian_positions_angstrom": [[-1.028, 5.574, -12.832], [-7.248, 0.898, -12.682], [-2.42, 0.874, -12.599], [-4.852, 2.256, -12.485], [-4.863, 4.331, -11.937], [-4.907, 0.413, -11.447], [-6.191, 5.881, -11.256], [-3.422, 5.757, -11.24], [-7.391, 3.455, -11.266], [-2.466, 3.206, -11.17], [-0.971, 1.65, -11.18], [-1.347, 4.907, -10.928], [-1.1, 6.884, -10.203], [-6.363, 1.263, -10.12], [-4.927, 3.626, -10.02], [-3.604, 1.082, -10.029], [-5.049, 6.793, -7.819], [-7.55, 3.248, -7.821], [-6.301, 4.773, -7.824], [-5.037, 3.245, -7.814], [-6.285, 1.215, -7.824], [-7.557, 6.793, -7.828], [-3.78, 4.781, -7.822], [-2.512, 6.795, -7.822], [-2.512, 3.244, -7.816], [-3.784, 1.218, -7.818], [-1.26, 4.772, -7.819], [-1.26, 1.207, -7.818], [-7.553, 2.657, -6.903], [-6.301, 5.362, -6.901], [-5.042, 6.212, -6.893], [-1.261, 5.358, -6.896], [-2.514, 2.654, -6.896], [-3.782, 5.364, -6.895], [-2.521, 6.211, -6.894], [-7.558, 6.214, -6.896], [-5.037, 2.648, -6.889], [-1.255, 1.8, -6.897], [-3.776, 1.807, -6.887], [-6.296, 1.802, -6.892], [-3.776, 4.45, -5.668], [-6.296, 4.451, -5.668], [-7.56, 0.006, -5.668], [-5.038, 0.003, -5.663], [-3.778, 0.889, -5.667], [-2.522, -0.001, -5.663], [-6.297, 0.886, -5.669], [-7.554, 3.568, -5.672], [-2.516, 3.569, -5.666], [-1.268, 0.888, -5.668], [-1.258, 4.451, -5.662], [-5.037, 3.568, -5.667], [-5.036, 6.231, -4.404], [-3.777, 5.344, -4.404], [-2.514, 6.227, -4.403], [-1.268, 1.781, -4.406], [-6.292, 5.342, -4.405], [-7.55, 6.232, -4.407], [-2.526, 2.674, -4.408], [-1.254, 5.343, -4.403], [-3.785, 1.781, -4.404], [-6.303, 1.777, -4.407], [-7.561, 2.674, -4.41], [-5.046, 2.673, -4.406], [0.0, 0.0, -3.147], [-1.259, 4.451, -3.147], [0.0, 3.561, -3.147], [-1.259, 0.89, -3.147], [-5.036, 0.0, -3.147], [-6.294, 4.451, -3.147], [-5.036, 3.561, -3.147], [-6.294, 0.89, -3.147], [-2.518, 0.0, -3.147], [-3.777, 4.451, -3.147], [-2.518, 3.561, -3.147], [-3.777, 0.89, -3.147], [-6.294, 1.78, -1.888], [0.0, 6.231, -1.888], [-6.294, 5.341, -1.888], [0.0, 2.67, -1.888], [-3.777, 1.78, -1.888], [-5.036, 6.231, -1.888], [-3.777, 5.341, -1.888], [-5.036, 2.67, -1.888], [-1.259, 1.78, -1.888], [-2.518, 6.231, -1.888], [-1.259, 5.341, -1.888], [-2.518, 2.67, -1.888], [-5.036, 3.561, -0.629], [-6.294, 0.89, -0.629], [-5.036, 0.0, -0.629], [-6.294, 4.451, -0.629], [-2.518, 3.561, -0.629], [-3.777, 0.89, -0.629], [-2.518, 0.0, -0.629], [-3.777, 4.451, -0.629], [0.0, 3.561, -0.629], [-1.259, 0.89, -0.629], [0.0, 0.0, -0.629], [-1.259, 4.451, -0.629], [-3.777, 5.341, 0.629], [-5.036, 2.67, 0.629], [-3.777, 1.78, 0.629], [-5.036, 6.231, 0.629], [-1.259, 5.341, 0.629], [-2.518, 2.67, 0.629], [-1.259, 1.78, 0.629], [-2.518, 6.231, 0.629], [-6.294, 5.341, 0.629], [-7.553, 2.67, 0.629], [-6.294, 1.78, 0.629], [-7.553, 6.231, 0.629], [-2.518, 0.0, 1.888], [-3.777, 4.451, 1.888], [-2.518, 3.561, 1.888], [-3.777, 0.89, 1.888], [0.0, 0.0, 1.888], [-1.259, 4.451, 1.888], [0.0, 3.561, 1.888], [-1.259, 0.89, 1.888], [-5.036, 0.0, 1.888], [-6.294, 4.451, 1.888], [-5.036, 3.561, 1.888], [-6.294, 0.89, 1.888], [-1.259, 1.78, 3.147], [-2.518, 6.231, 3.147], [-1.259, 5.341, 3.147], [-2.518, 2.67, 3.147], [-6.294, 1.78, 3.147], [-7.553, 6.231, 3.147], [-6.294, 5.341, 3.147], [-7.553, 2.67, 3.147], [-3.777, 1.78, 3.147], [-5.036, 6.231, 3.147], [-3.777, 5.341, 3.147], [-5.036, 2.67, 3.147], [-2.515, 3.563, 4.405], [-7.55, 3.565, 4.404], [-6.299, 0.892, 4.408], [-0.003, -0.001, 4.408], [-5.031, 3.563, 4.405], [-3.772, 4.453, 4.408], [-1.257, 4.452, 4.407], [-5.042, -0.002, 4.408], [-3.783, 0.891, 4.408], [-6.29, 4.452, 4.408], [-1.263, 0.891, 4.409], [-2.523, 7.121, 4.407], [-6.294, 1.78, 5.668], [-2.518, 2.678, 5.668], [-3.78, 5.341, 5.668], [-7.554, 6.232, 5.667], [-0.0, 2.677, 5.663], [-1.26, 5.341, 5.667], [-5.037, 6.233, 5.669], [-5.034, 2.675, 5.665], [-3.775, 1.78, 5.668], [-6.295, 5.34, 5.667], [-2.52, 6.232, 5.666], [-1.259, 1.782, 5.668], [-6.291, 0.882, 6.929], [-1.264, 4.452, 6.932], [-3.775, 0.886, 6.929], [-5.031, -0.0, 6.933], [-7.558, 3.569, 6.927], [-7.554, 0.001, 6.932], [-2.523, 3.568, 6.934], [-2.515, 0.002, 6.929], [-3.782, 4.454, 6.936], [-5.04, 3.566, 6.93], [-1.259, 0.886, 6.927], [-6.298, 4.452, 6.933], [-0.002, 2.651, 8.149], [-6.299, 1.797, 8.155], [-1.256, 5.36, 8.163], [-5.038, 2.648, 8.156], [-6.297, 5.361, 8.165], [-2.519, 2.649, 8.16], [-1.259, 1.798, 8.156], [-3.778, 1.795, 8.166], [-2.512, 6.215, 8.162], [-3.777, 5.369, 8.164], [-7.554, 6.213, 8.164], [-5.041, 6.216, 8.169], [-6.297, 1.207, 9.086], [-7.553, 3.241, 9.079], [-2.505, 6.801, 9.084], [-3.777, 1.208, 9.087], [-2.522, 3.236, 9.086], [-5.039, 3.231, 9.091], [-6.299, 4.774, 9.09], [-1.259, 1.209, 9.082], [-1.257, 4.778, 9.095], [-5.039, 6.802, 9.092], [-3.78, 4.784, 9.099], [-7.554, 6.791, 9.098], [-0.954, 3.564, 11.269], [-7.234, 0.983, 11.255], [-5.748, 3.315, 11.346], [-3.495, 4.856, 11.442], [-3.251, 6.825, 12.19], [-2.166, 1.434, 12.34], [-3.698, 2.956, 12.403], [-5.996, 5.831, 12.466], [-4.783, 1.121, 12.545], [-1.212, 5.988, 12.489], [-7.204, 4.159, 12.706], [-7.312, 0.268, 13.168], [-7.354, 2.329, 13.726], [-2.235, 3.718, 13.824], [-4.96, 3.701, 13.926], [-3.624, 6.134, 14.079], [-7.385, 4.917, 14.812], [-6.032, 0.227, 14.94], [-1.195, 0.27, 14.906], [-3.602, 1.628, 15.142], [-3.552, 3.725, 15.594], [-3.602, 6.894, 16.138], [-6.047, 2.688, 16.265], [-1.2, 2.711, 16.233], [-4.966, 5.216, 16.318], [-2.223, 5.237, 16.282], [-7.421, 1.036, 16.426], [-7.394, 4.229, 16.884], [-7.373, 6.3, 17.401], [-4.945, 0.571, 17.594], [-2.238, 0.566, 17.593], [-3.608, 3.043, 17.672], [-7.38, 1.726, 18.582], [-6.038, 4.196, 18.664], [-1.19, 4.202, 18.658], [-3.609, 5.589, 18.849], [-3.589, 0.54, 19.368], [-3.58, 3.734, 19.826], [-6.017, 6.668, 19.941], [-1.205, 6.656, 19.97], [-4.944, 2.076, 19.99], [-2.237, 2.063, 20.016], [-7.384, 4.993, 20.117], [-7.42, 1.045, 20.656], [-7.388, 3.142, 21.117], [-4.958, 4.53, 21.32], [-2.244, 4.506, 21.342], [-3.6, 6.972, 21.433]]}}], "notes_on_the_results": {"notes": ["at hole barriers under 0.59 eV the Fermi level is inside r²SCAN's own valence band, whose holes may hold the barrier up"]}, "run_times": ["structure search with the learned potential PET-MAD, 3 runs (154 to 268 atoms): 1,180 to 1,547 s each on 16 vCPUs (Intel Xeon).", "r²SCAN relaxation in our DFT code, 2 runs (244 to 268 atoms): 426 to 861 s each on 16 vCPUs (AMD EPYC, Intel Xeon).", "r²SCAN single point in our DFT code, 2 runs (244 to 268 atoms): 1,313 to 2,376 s each on 16 vCPUs (Intel Xeon)."]}